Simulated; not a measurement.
{"formula": "Sr3Fe2NbO9", "space_group": "P-3m1", "property": "relaxed structure and formation energy", "method": {"name": "r²SCAN+U (U = 2.5 eV on Fe)", "program": "dft", "known_error": "On oxides and halides with a U in our tests, it missed measured formation enthalpies by 0.03 eV per atom and volumes by 1% on average. Its competing phases and elements may have used one too. Put on one zero, their energies agreed within 0.13 meV per atom in nine of ten, but about one magnetic run in fifty ended in another state."}, "notes": ["A learned potential took the relaxation's first steps, and DFT finished it. No distortion of lower symmetry was looked for, except any that an order of spins or orbitals brings, so the crystal may be unstable against one.", "The hull is built from a list of measured and predicted phases of these elements, in the same method. Most of those were relaxed by a learned potential and then loosely by DFT, which in a few left the potential's cell as it was.", "The energies of the metals with a U, and of O₂, F₂ and Cl₂, each have a shift that is fitted to measured formation enthalpies.", "The states at the Fermi level are averaged over about 0.1 eV.", "A label such as Sr1 counts that element's sites, in the structure's order.", "The formation energy is relative to fcc Sr (ferromagnetic in r²SCAN, unlike the real metal; the moments lower that metal by about 8 meV per Sr atom), Fe's fitted energy, bcc Nb and O₂'s fitted energy.", "Our list of phases has no other structure of this formula, so none was compared.", "r²SCAN+U can choose the wrong magnetic order, or give one to a crystal that really has none."], "caution": "Some of these results are doubtful; see the notes after them.", "structure": {"cell": {"a": 5.559, "c": 6.838}, "sites": [["Sr", "1a", 0, 0, 0], ["Sr", "2d", "1/3", "2/3", 0.3216], ["Fe", "2d", "1/3", "2/3", 0.8391], ["Nb", "1b", 0, 0, 0.5], ["O", "3e", 0.5, 0, 0], ["O", "6i", 0.1668, 0.8332, 0.667]], "relaxed_in": "r²SCAN+U (U = 2.5 eV on Fe)", "before_relaxation": {"source": "a calculated one from the Alexandria database", "space_group": "P-3m1", "cell": {"a": 5.626, "c": 6.93}, "sites": [["Sr", "1a", 0, 0, 0], ["Sr", "2d", "1/3", "2/3", 0.3203], ["Fe", "2d", "1/3", "2/3", 0.8383], ["Nb", "1b", 0, 0, 0.5], ["O", "3e", 0.5, 0, 0], ["O", "6i", 0.1672, 0.8328, 0.6675]]}}, "values": {"formation_energy_eV_per_atom": -2.697, "energy_above_hull_meV_per_atom": 13, "band_gap_eV": 0.0, "states_at_fermi_level_per_eV_per_atom": 0.08, "unenhanced_sommerfeld_coefficient_mJ_per_K2_per_mol_of_atoms": 0.2, "density_g_per_cm3": 5.55, "volume_Å3_per_atom": 12.2, "magnetic_order": "ferromagnetic", "kind_of_order_is_decided_in_this_method": false, "net_moment_μB_per_formula_unit": 9.0, "dimensions_of_bonding": 3, "is_polar": false, "nearest_neighbours_Å": {"Fe–O": 1.95, "Nb–O": 1.97, "Sr–O": 2.72}, "neighbours": {"Sr1": "12 O (6 at 2.78 and 6 at 2.79 Å) [SrO₁₂ cuboctahedron]", "Sr2": "12 O (3 at 2.72, 6 at 2.78 and 3 at 2.85 Å) [SrO₁₂ cuboctahedron]", "Fe": "6 O (3 at 1.95 and 3 at 1.99 Å) [FeO₆ octahedron]", "Nb": "6 O at 1.97 Å [NbO₆ octahedron]", "O1": "2 Fe at 1.95 Å (180° apart) and 4 Sr (2 at 2.72 and 2 at 2.78 Å)", "O2": "1 Nb at 1.97 Å, 1 Fe at 1.99 Å (Nb–O–Fe 179°) and 4 Sr (2 at 2.78, 1 at 2.79 and 1 at 2.85 Å)"}, "shortest_distances_of_other_pairs_Å": {"Sr–Fe": 3.3, "Sr–Nb": 3.42, "Sr–Sr": 3.89, "Fe–Fe": 3.89, "Fe–Nb": 3.96}, "lowest_mixture_of_other_formulas": [{"formula": "Sr2FeNbO6", "space_group": "I4/m", "share_of_atoms": 0.667, "formation_energy_eV_per_atom": -2.947, "structure_is_from": "OQMD"}, {"formula": "SrFeO3", "space_group": "Pm-3m", "share_of_atoms": 0.333, "formation_energy_eV_per_atom": -2.236, "structure_is_from": "the Materials Project"}], "energy_above_that_mixture_meV_per_atom": 13}, "notes_on_the_results": {"notes": ["Through its 12 O, Sr1 shares faces with 6 Sr, 6 Fe and 2 Nb, and corners with 12 Sr. Through its 12 O, Sr2 shares faces with 6 Sr, 5 Fe and 3 Nb, and corners with 12 Sr. Through its 6 O, Fe shares faces with 8 Sr, and corners with 3 Fe (Fe–O–Fe 180°) and 3 Nb. Through its 6 O, Nb shares faces with 8 Sr, and corners with 6 Fe.", "The magnetic order is undecided, since the lowest states are too close to rank with confidence.", "The Fe ions lie on a symmetry axis and, by a rough count from the net moment, may have their d level partly filled, and no run started from a Jahn–Teller distortion that alternates from ion to ion. So r²SCAN+U could have missed a gap that needs such a distortion, or an order of the orbitals or charges.", "Occupations of the d shells' natural orbitals, out of 1 for each spin, with U = 2.5 eV on Fe: Fe, majority 1.00 × 3, 0.94 × 2 and minority 0.26 × 2, 0.13 × 3.", "The electrons with a U may settle in several states, and this is the lowest that a search found in this cell.", "It has no gap, as the valence and conduction bands overlap, by at least 0.54 eV.", "The crystal comes out as a metal with its U, which suits insulators: a U favours moments, and an order of charges or orbitals that would open a gap can be missed."]}, "run_times": {"relaxation_and_ground_state": ["The learned potential PET-OMat, first guess at the structure, which DFT may not use (15 atoms): 8 s on 4 vCPUs (AMD EPYC).", "r²SCAN+U single point, 7 runs (15 atoms, spin-polarised): from 9 s (36 k-points, light settings) to 24 s (144 k-points, light settings) on 4 vCPUs (AMD EPYC), summing to 1.7 min.", "r²SCAN+U single point, 12 runs (spin-polarised): from 12 s (15 atoms, 384 k-points, light settings) to 4.5 min (60 atoms, 288 k-points) on 16 vCPUs (AMD EPYC), summing to 10 min.", "r²SCAN+U search for the lowest filling of the orbitals, 2 runs (15 atoms, 18 k-points, spin-polarised, light settings): 9 s each on 4 vCPUs (AMD EPYC).", "r²SCAN+U relaxation, 4 runs (spin-polarised): from 21 s (15 atoms, 288 k-points, 6 steps) to 2.3 min (60 atoms, 80 k-points, 7 steps) on 16 vCPUs (AMD EPYC), summing to 4.6 min.", "r²SCAN+U single point (15 atoms, 144 k-points, light settings): 13 s on 4 vCPUs (AMD EPYC).", "r²SCAN+U single point with band energies, 4 runs (15 atoms, 1,152 k-points, spin-polarised): from 27 s (bands at 8 k-points) to 59 s (bands at 394 k-points) on 16 vCPUs (AMD EPYC), summing to 2.6 min.", "Together these used 4.9 vCPU-hours."]}}